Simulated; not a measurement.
{"formula": "HfPd5Pt6", "space_group": "P2/m", "property": "relaxed structure and formation energy", "method": {"name": "r²SCAN", "program": "dft", "known_error": "On alloys and other crystals with few anions or none in our tests, it missed measured formation enthalpies by 0.05 eV per atom and volumes by 1.5% on average. Its competing phases and elements may have used any of our builds. Put on one zero, their energies agreed within 0.13 meV per atom in nine of ten, but about one magnetic run in fifty ended in another state."}, "notes": ["A learned potential took the relaxation's first steps, and DFT finished it. No distortion of lower symmetry was looked for, except any that an order of spins or orbitals brings, so the crystal may be unstable against one.", "The values with spin–orbit coupling rest on a further run, with no atom moved. All the others leave it out.", "The hull is built from a list of measured and predicted phases of these elements, in the same method. Most of those were relaxed by a learned potential and then loosely by DFT, which in a few left the potential's cell as it was.", "In our tests the cohesive energies of 22 transition metals missed by 0.4 eV per atom on average, and a compound carries its elements' errors in proportion.", "The states at the Fermi level are averaged over about 0.1 eV.", "A label such as Pd1 counts that element's sites, in the structure's order.", "The formation energy is relative to hcp Hf, fcc Pd (ferromagnetic in r²SCAN, unlike the real metal; the moments lower that metal by about 10 meV per Pd atom) and fcc Pt.", "Our list of phases has no other structure of this formula, so none was compared."], "structure": {"cell": {"a": 4.858, "b": 5.575, "c": 6.829, "beta": 91}, "sites": [["Hf", "1a", 0, 0, 0], ["Pd", "1b", 0, 0.5, 0], ["Pd", "2m", 0.3336, 0, 0.3319], ["Pd", "2n", 0.3368, 0.5, 0.3302], ["Pt", "2j", 0.5, 0.2505, 0], ["Pt", "4o", 0.1643, 0.2502, 0.6674]], "relaxed_in": "r²SCAN", "before_relaxation": {"source": "a calculated one from the Alexandria database", "space_group": "P2/m", "cell": {"a": 4.874, "b": 5.663, "c": 6.863, "beta": 90.45}, "sites": [["Hf", "1a", 0, 0, 0], ["Pd", "1b", 0, 0.5, 0], ["Pd", "2m", 0.3329, 0, 0.3316], ["Pd", "2n", 0.3373, 0.5, 0.3302], ["Pt", "2j", 0.5, 0.2498, 0], ["Pt", "4o", 0.1644, 0.2502, 0.6675]]}}, "values": {"formation_energy_eV_per_atom": -0.4, "energy_above_hull_meV_per_atom": 11, "cohesive_energy_eV_per_atom": 5.48, "band_gap_eV": 0.0, "states_at_fermi_level_per_eV_per_atom": 1.16, "unenhanced_sommerfeld_coefficient_mJ_per_K2_per_mol_of_atoms": 2.73, "density_g_per_cm3": 16.89, "volume_Å3_per_atom": 15.41, "magnetic_order": "none", "formation_energy_with_spin_orbit_eV_per_atom": -0.392, "band_gap_with_spin_orbit_eV": 0.0, "states_at_fermi_level_with_spin_orbit_per_eV_per_atom": 1.13, "dimensions_of_bonding": 3, "is_polar": false, "nearest_neighbours_Å": {"Hf–Pd": 2.76, "Pd–Pd": 2.76, "Pt–Pt": 2.77}, "neighbours": {"Hf": "4 Pd (2 at 2.76 and 2 at 2.79 Å) and 8 Pt (4 at 2.79 and 4 at 2.80 Å) [cuboctahedron]", "Pd1": "2 Pd at 2.76 Å, 2 Hf at 2.79 Å and 8 Pt (4 at 2.79 and 4 at 2.80 Å) [cuboctahedron]", "Pd2": "1 Hf at 2.76 Å, 3 Pd (1 at 2.78 and 2 at 2.79 Å) and 8 Pt (4 at 2.79, 2 at 2.81 and 2 at 2.82 Å) [cuboctahedron]", "Pd3": "4 Pd (1 at 2.76 and 3 at 2.79 Å) and 8 Pt at 2.78 to 2.83 Å [cuboctahedron]", "Pt1": "4 Pt (2 at 2.77, 1 at 2.78 and 1 at 2.79 Å), 6 Pd (2 at 2.78, 2 at 2.79 and 2 at 2.80 Å) and 2 Hf at 2.80 Å [cuboctahedron]", "Pt2": "4 Pt (2 at 2.77, 1 at 2.78 and 1 at 2.79 Å), 7 Pd at 2.79 to 2.83 Å and 1 Hf at 2.79 Å [cuboctahedron]"}, "lowest_mixture_of_other_formulas": [{"formula": "HfPdPt6", "space_group": "P4/mmm", "share_of_atoms": 0.444, "formation_energy_eV_per_atom": -0.613, "structure_is_from": "Alexandria"}, {"formula": "Pd3Pt", "space_group": "Cmmm", "share_of_atoms": 0.333, "formation_energy_eV_per_atom": -0.026, "structure_is_by_analogy": true}, {"formula": "HfPd4Pt3", "space_group": "Immm", "share_of_atoms": 0.222, "formation_energy_eV_per_atom": -0.582, "structure_is_by_analogy": true}], "energy_above_that_mixture_meV_per_atom": 11}, "notes_on_the_results": {"notes": ["The relaxed crystal is itself among the listed phases, one from Alexandria.", "No lower state came from starting with parallel or opposed spins. The first, coarse run had moments, which died in the relaxation."]}, "run_times": {"relaxation_and_ground_state": ["The learned potential PET-MAD, first guess at the structure, which DFT may not use (12 atoms): 12 s on 4 vCPUs (Intel Xeon).", "r²SCAN single point, 13 runs (12 atoms): from 13 s (200 k-points, light settings) to 2.1 min (180 k-points, spin-polarised, light settings) on 4 vCPUs, summing to 10 min.", "r²SCAN single point, 5 runs (spin-polarised, light settings): from 9 s (12 atoms, 180 k-points) to 27 s (24 atoms, 100 k-points) on 16 vCPUs, summing to 68 s.", "r²SCAN single point, 3 runs (12 atoms, 180 k-points, spin-polarised, light settings): 3 to 4 s each on one H100 GPU, summing to 11 s.", "r²SCAN relaxation, 2 runs (12 atoms, 200 k-points, spin-polarised, 5 steps): 5 s each on one H100 GPU.", "r²SCAN relaxation (12 atoms, 480 k-points, 4 steps): 18 s on 16 vCPUs (AMD EPYC).", "r²SCAN single point with band energies (12 atoms, 240 k-points, bands at 344 k-points): 2.1 min on 4 vCPUs (Intel Xeon Platinum 8124M).", "r²SCAN single point with density of states (12 atoms, 108 k-points, 864-point k-mesh for the density of states): 31 s on 4 vCPUs (AMD EPYC).", "r²SCAN+SOC single point with density of states (12 atoms, 108 k-points, 864-point k-mesh for the density of states): 82 s on 16 vCPUs (AMD EPYC).", "Together these used 97 vCPU-minutes and 20 s of an H100."]}}